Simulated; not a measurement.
{"formula": "Rb3LiU2Se6", "space_group": "C2/m", "property": "electric field gradients and quadrupole couplings", "method": {"name": "r²SCAN+rVV10", "program": "dft", "known_error": "In our tests on 74 crystals, none a known magnet or with a U, 83 quadrupole couplings lay typically 10% from the measured ones, but small ones can be far off, and in four salts with nearly degenerate d orbitals Fe's Mössbauer splittings were mostly 1.6 to 3 times too large."}, "notes": ["The gradients are for atoms at rest. Vzz is the tensor's principal value of largest size. A coupling is the size of eQVzz/h, for the isotope's tabulated quadrupole moment Q (Stone, IAEA, INDC(NDS)-0833, 2021). A site's number counts its element's sites in the structure's order.", "Spin–orbit coupling is left out, which can move the gradients at and beside U. In our tests it moved some heavy elements' by next to nothing, and Bi's in Bi₂Se₃ by over half.", "The gradients are those of the magnetic state, whose order, uneven filling of the orbitals or slight distortion can give a site a gradient or an asymmetry that the structure's symmetry forbids. Where it makes a site's atoms differ, the largest is given. An NQR line leaves out the hyperfine field of that order, which would split it.", "The remaining notes are on the crystal's structure and ground state.", "A partly filled 5f shell has several states in r²SCAN, and a calculation can end in one that is up to 0.1 eV per atom above the lowest, with another gap and another ranking of the magnetic orders.", "The ground state's moments on uranium are the spins alone, without the orbital moments that spin–orbit coupling brings. The real moments on uranium, and their order, may be quite different, or they may vanish.", "r²SCAN puts the filled 5f levels of uranium too high and the empty ones too low, which can close a gap, and then makes its magnetic order unreliable.", "The ground state's two gaps alone don't show whether spin–orbit coupling has inverted the bands.", "r²SCAN+rVV10 can give a metal moments that are too large, or that the real one lacks, and can choose the wrong order."], "caution": "Some of these results are doubtful; see the notes after them.", "structure": {"cell": {"a": 7.313, "b": 12.671, "c": 8.216, "beta": 107.06}, "sites": [["Rb", "2a", 0, 0, 0], ["Rb", "4g", 0, 0.3411, 0], ["Li", "2d", 0, 0.5, 0.5], ["U", "4h", 0, 0.1672, 0.5], ["Se", "4i", 0.2196, 0, 0.6927], ["Se", "8j", 0.2394, 0.326, 0.698]], "relaxed_in": "r²SCAN+rVV10", "starting_structure": "a calculated one from the Alexandria database"}, "values": {"sites": {"Rb1": {"Vzz_1e21_V_per_m2": -5.99, "asymmetry": 0.08, "isotope": "87Rb", "quadrupole_coupling_size_MHz": 19.3, "highest_NQR_line_MHz": 9.68}, "Rb2": {"Vzz_1e21_V_per_m2": -5.76, "asymmetry": 0.01, "isotope": "87Rb", "quadrupole_coupling_size_MHz": 18.6, "highest_NQR_line_MHz": 9.3}, "Li": {"Vzz_1e21_V_per_m2": 0.03}, "U": {"Vzz_1e21_V_per_m2": null}, "Se1": {"Vzz_1e21_V_per_m2": -1.13, "asymmetry": 0.07}, "Se2": {"Vzz_1e21_V_per_m2": -0.76, "asymmetry": 0.32}}}, "ground_state": {"method": "r²SCAN+rVV10", "program": "dft", "energy_above_hull_meV_per_atom": 8, "magnetic_order": "ferromagnetic", "kind_of_order_is_decided_in_this_method": false}, "notes_on_the_results": {"notes": ["In 10²¹ V/m², Vzz comes out as +3.02 (asymmetry 0.44) at U. That isn't given as a value, since the f shell may be partly filled, and this calculation can't be relied on for which of its orbitals are filled.", "At Rb1, Rb2, Se1 and Se2, a coarser mesh of k-points may change the gradient by up to a quarter, or by 0.04 × 10²¹ V/m² where it is small.", "At Li the asymmetry comes out as 0.38, with Vzz at 67° to its shortest bond (to Se), and 7Li's coupling and highest NQR line as 0.026 and 0.013 MHz. Only Vzz is given as a value, and it shows only that the gradient is near zero, since in a metal so small a one may be mostly the k-mesh's noise.", "The remaining notes are on the crystal's structure and ground state.", "The magnetic order is undecided, since the lowest states are too close to rank with confidence.", "The magnetic order is in doubt, since the runs that ranked the orders may have filled the orbitals differently.", "The ground state's bands, in r²SCAN+rVV10, touch or overlap only slightly, and that functional can close a real gap."]}, "run_times": {"this_property": ["r²SCAN+rVV10 single point with electric field gradients, 2 runs (12 atoms, spin-polarised): 1.7 min (240 k-points) and 2.8 min (567 k-points) on 16 vCPUs (Intel Xeon)."]}}